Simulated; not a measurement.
{"formula": "CrPd2Ag", "space_group": "P4/mmm", "property": "magnetocrystalline anisotropy and orbital moments", "method": {"name": "r²SCAN with spin–orbit coupling, in the projected form, by second variation, summed by tetrahedra", "program": "dft", "known_error": "On 20 ferromagnetic metals in our tests, given their measured structures and orders, it had the measured easy direction for 16 and the anisotropy constant within a factor of two for 10, but another order can reverse its sign. r²SCAN has no unique form for spins that can tilt. On 60 random magnets with small cells, in the DFT code but with smearing, older PAW data and coarser k-meshes, the spin–orbit part in its multicollinear form, which we trust less, differed from the projected form's by a median of 21%, and had the other sign for 6. In the projected form, second variation came within 10% of self-consistent runs for 56 of the 58 of those that had both."}, "notes": ["The anisotropy is for 0 K, and includes the dipolar energy. We haven't tested the orbital moments against measurements.", "The remaining notes are on the crystal's structure and ground state.", "r²SCAN puts the magnetic metals Cr, Fe and Co too low in energy beside many of their compounds, so one that has been made can seem unstable, most of all where that element is among its competing phases.", "r²SCAN can give a metal moments that are too large, or that the real one lacks, and can choose the wrong order."], "caution": "Some of these results are doubtful; see the notes after them.", "values": {"anisotropy_constant_MJ_per_m3": -0.069, "anisotropy_energy_meV_per_magnetic_atom": -0.027, "easy_plane_at_right_angles_to": "c", "direction_is_clear_of_the_k_point_error": true, "orbital_moments_μB": {"spins along c": {"Cr": 0.0}, "spins along a": {"Cr": 0.003}}}, "structure": {"cell": {"a": 4.039, "c": 3.78}, "sites": [["Cr", "1a", 0, 0, 0], ["Pd", "2e", 0, 0.5, 0.5], ["Ag", "1c", 0.5, 0.5, 0]], "relaxed_in": "r²SCAN", "starting_structure": "a calculated one from the Alexandria database"}, "ground_state": {"method": "r²SCAN", "program": "dft", "energy_above_hull_meV_per_atom": 41, "magnetic_order": "antiferromagnetic"}, "notes_on_the_results": {"notes": ["In the calculated order, spins are opposed in all of the Cr–Cr pairs at 3.78 Å and in all at 4.04 Å. The real crystal's pattern can be another.", "Spin–orbit coupling is added to the collinear state by second variation. In r²SCAN the spin moments within atomic spheres are Cr ±3.66 μB.", "The spins lie in the plane at right angles to c. Along c they cost 0.0266 meV per magnetic atom more, so K = −0.069 MJ/m³, to within about 0.029 from the k-points and how they are summed.", "In meV per magnetic atom, the energy along a less that along c is made of −0.0086 from spin–orbit coupling in second variation with smearing, −0.0085 from removing the smearing and −0.0095 from the dipolar fields between the atoms (without a sample's shape). Half the change in each element's spin–orbit energy is Cr −0.0546, Pd +0.0651, Ag −0.0327. That splits what two elements cause together equally between them, and would add up to the first part if second order were exact. The shares leave out what removing the smearing adds, so they are at best a rough guide to which element causes the anisotropy.", "Orbital moments are means over a site's atoms, projected on orthogonalised (Löwdin) atomic orbitals, in second variation, and positive where parallel to the atom's spin.", "The elements' parts nearly cancel, so second variation may be far off a self-consistent result.", "The dipolar part is summed over the spin density of the run without spin–orbit coupling. It leaves out each atom's field on itself, taking an atom to be all the points that lie nearest to it. With touching spheres as the atoms, it would be −0.0103 meV per magnetic atom, in place of −0.0095.", "In its projected form, r²SCAN sees the spin density only along the direction that is being tested, so a tilt of the spins away from that direction has no exchange field.", "By the DFT code's own check, second variation's spin–orbit part may be off even in sign, through terms of higher order in the coupling or too coarse a k-mesh.", "The finest k-mesh has 2,744 points. The directions' energies are summed on it by tetrahedra, which have no smearing but converge more slowly with the k-mesh. The density, the spin and orbital moments and the elements' shares have a Gaussian smearing of 0.1 eV. The PAW data and the cutoff, of 528 eV, are the defaults of the DFT code."]}, "run_times": {"this_property": ["r²SCAN single point (8 atoms, 7×7×7 k-mesh, spin-polarised): 19 s on 4 vCPUs (Intel Xeon).", "NumPy and SciPy, dipolar sum over the spin density: 5 s on 4 vCPUs (Intel Xeon).", "r²SCAN single point with force-theorem magnetic anisotropy, continued from the converged state (8 atoms, 7×7×7 k-mesh, 14×14×14 k-mesh for the non-self-consistent bands, spin-polarised): 3.2 min on 4 vCPUs (Intel Xeon).", "Together these used 15 vCPU-minutes."]}}